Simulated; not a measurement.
{"formula": "CaTiTeO6", "space_group": "P312", "property": "point defect", "of": {"defect": "Cr on Ti's site"}, "method": {"name": "HSE06 supercell at one k-point, with the atoms held where r²SCAN left them after a search in PBEsol, and corrected for its size", "program": "VASP 6.6.1, with our DFT code for the band gap and the permittivities, and pydefect 0.10.1 for the correction", "known_error": "Twelve levels of V to Ni in five semiconductors, none an oxide or halide, lay 0.2 eV too near the valence band on average and up to 0.75."}, "notes": ["Charges from +2 to −2 were calculated, in a supercell of 72 atoms whose images lie 10.0 Å apart. There, at one mean-value k-point, away from Γ, VASP relaxed 24 defect structures with PBEsol, and then, with r²SCAN, the best at each charge that the defect held. A relaxation stops, often at its first step in the second functional, once it is predicted to gain under 4 meV more in the first or 8 meV in the second, and that gain is counted. One that runs out of steps may have up to 50 meV left. The size correction (after Kumagai and Oba) uses a static permittivity of 9.3 to 15.8 by axis.", "Where Cr has a partly filled d or f shell, its levels are less sure, since its structures and spins come from semilocal functionals, and a hybrid too can misplace such a shell.", "Only the nearest neighbours are listed, so longer bonds may be left out.", "In such a compound of Ti, HSE06's gap may be too wide as well as too narrow, and the levels' depths err with it.", "The remaining notes are on the crystal's structure and ground state.", "In a wide-gap oxide of Ti, V, Nb, Ta, Mo or W, the gap in r²SCAN is typically 0 to 15% below the measured edge of absorption, by our tests."], "structure": {"cell": {"a": 5.16, "c": 5.007}, "sites": [["Ca", "1a", 0, 0, 0], ["Ti", "1d", "1/3", "2/3", 0.5], ["Te", "1f", "2/3", "1/3", 0.5], ["O", "6l", 0.3758, 0.0061, 0.7131]], "relaxed_in": "r²SCAN", "starting_structure": "a calculated one, made by putting other elements into a structure from the Materials Project or the Crystallography Open Database and relaxing it with the learned potential PET-OMat"}, "values": {"host_band_gap_eV": 4.29, "stable_charges": [1, 0, -1], "transition_levels": [{"charges": "+1/0", "above_valence_band_eV": 0.97, "below_conduction_band_eV": 3.32}, {"charges": "0/-1", "above_valence_band_eV": 2.37, "below_conduction_band_eV": 1.92}]}, "ground_state": {"method": "r²SCAN", "program": "our DFT code", "energy_above_hull_meV_per_atom": 0, "magnetic_order": "none"}, "notes_on_the_results": {"notes": ["VASP then ran HSE06 on five of the defect's structures and on the perfect cell, with the atoms held. Those are the states that were stable in r²SCAN or might become so, with any other spin that lay lowest in PBEsol but that neither of the two could hold, and the hybrid hasn't tested any other charge. The valence-band top is the perfect cell's highest level, moved by r²SCAN's step from its k-point to the true top, and the gap of 4.3 eV is HSE06's by our DFT code. These values leave out spin–orbit coupling, which hardly changes the ground state's gap.", "As the Fermi level rises through the gap, the defect's charge goes from +1 to 0, then −1. (+1/0) lies 0.97 eV above the valence-band top and 3.32 eV below the conduction-band bottom. (0/−1) lies 2.37 eV above the valence-band top and 1.92 eV below the conduction-band bottom.", "Counting from the valence-band top, the study from r²SCAN's energies, in the same gap, has (+2/+1) at 0.69 eV; (+1/0) at 1.55 eV; (0/−1) at 2.73 eV.", "At a charge of +1, with one unpaired electron and 83% of the atoms' spin on one Cr, it has 6 O at 1.86 to 1.89 Å, where Ti had 6 O at 1.97 Å. At a charge of 0, with two unpaired electrons and 91% of the atoms' spin on one Cr, it has 6 O at 1.84 to 1.99 Å, where Ti had 6 O at 1.97 Å. At a charge of −1, with three unpaired electrons and 97% of the atoms' spin on one Cr, it has 6 O at 1.98 Å, where Ti had 6 O at 1.97 Å.", "In HSE06 some of the charge is in a band at a charge of −2, so that state is left out.", "These further numbers aren't settled. A state at a charge of −2 isn't counted, since some of the charge is in a band. If it is counted, then by HSE06's own states, at +2, +1, 0, −1 and −2, (−1/−2) lies 0.10 eV below the conduction-band bottom. The energy of so spread an electron depends on the cell. At its one k-point, the perfect crystal's lowest empty level lies 0.15 eV above the conduction-band bottom, and the electron gains up to 0.14 eV by exchange with itself."]}, "run_times": {"this_property": ["Our DFT code, r²SCAN single point (9 atoms, 96 k-points): 6 s on 4 vCPUs (AMD EPYC).", "Our DFT code, HSE06 single point with band energies (9 atoms, 4×4×4 k-mesh, bands at 2 k-points): 20 s on 16 vCPUs (AMD EPYC).", "Our DFT code, r²SCAN single point with band energies (9 atoms, 6×6×6 k-mesh, bands at 4 k-points): 8 s on 4 vCPUs (AMD EPYC).", "Our DFT code, r²SCAN DFPT Γ-point phonons, permittivity and Born charges with their ground state (9 atoms, 96 k-points, further k-points of its own for the field's response): 18 s on 16 vCPUs (AMD EPYC).", "pydefect, finite-size charge corrections, 27 runs: 2 to 4 s each on 4 vCPUs, summing to 66 s.", "Its runs, timed or not, include those on the perfect crystal, and the semilocal search for the defect's structures."]}}